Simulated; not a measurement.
{"formula": "AgGa2AsSe2", "space_group": "I-4m2", "property": "Raman spectrum", "method": {"name": "harmonic modes at Γ, from force constants by displacements in r²SCAN+rVV10, and Born charges and Raman tensors by perturbation theory in r²SCAN, with Placzek's formula for a powder's areas at 532 nm and 300 K, off resonance", "program": "The DFT code, with our own scripts for the modes, their symmetries and their areas", "known_error": "In our tests on 40 insulators, half of 110 measured Raman lines were met within 1.4%, and nine in ten within 7%."}, "notes": ["Strongest means of largest area. Widths aren't calculated, and a narrow line may stand taller.", "Only a few kinds of bond are examined in naming a mode's motion, so it may also stretch others.", "The remaining notes are on the crystal's structure and ground state.", "r²SCAN+rVV10 puts Cu's and Ag's filled d levels too high, so such a compound's gap is typically 0.6 to 1.1 eV too narrow, and can close."], "caution": "Some of these results are doubtful; see the notes after them.", "structure": {"cell": {"a": 3.963, "c": 18.236}, "sites": [["Ag", "2a", 0, 0, 0], ["Ga", "4e", 0, 0, 0.3273], ["As", "2c", 0, 0.5, 0.25], ["Se", "4f", 0, 0.5, 0.5946]], "relaxed_in": "r²SCAN+rVV10", "starting_structure": "a calculated one, made by putting other elements into a structure from the Materials Project or the Crystallography Open Database and relaxing it with the learned potential PET-OMat"}, "values": {"lines_allowed_by_symmetry": 10, "strongest_line_cm-1": null, "strongest_line_percent_of_area": null, "strongest_line_efficiency_1e-9_per_cm_per_sr": null, "total_efficiency_1e-9_per_cm_per_sr": null, "lines": [{"frequency_cm-1": 33, "symmetry": "E", "area_percent_of_strongest": null, "kinetic_energy_and_motion": "Ag 52%, Se 22%, Ga 18%"}, {"frequency_cm-1": 71, "symmetry": "E", "area_percent_of_strongest": null, "kinetic_energy_and_motion": "Ga 57%, Se 23%, As 20%"}, {"frequency_cm-1": 122, "symmetry": "B2", "area_percent_of_strongest": null, "kinetic_energy_and_motion": "Ag 72%, As 15%"}, {"frequency_cm-1": 142, "symmetry": "A1", "area_percent_of_strongest": null, "kinetic_energy_and_motion": "Se 69%, Ga 31%"}, {"frequency_cm-1": 142, "symmetry": "E", "area_percent_of_strongest": null, "kinetic_energy_and_motion": "Se 72%, Ag 26%"}, {"frequency_cm-1": 205, "symmetry": "B2", "area_percent_of_strongest": null, "kinetic_energy_and_motion": "Se 60%, As 30%"}, {"frequency_cm-1": 219, "symmetry": "E", "area_percent_of_strongest": null, "kinetic_energy_and_motion": "Ga 50%, Se 50%; stretches Ga–Se"}, {"frequency_cm-1": 265, "symmetry": "E", "area_percent_of_strongest": null, "kinetic_energy_and_motion": "As 55%, Ga 45%; stretches Ga–As"}, {"frequency_cm-1": 269, "symmetry": "A1", "area_percent_of_strongest": null, "kinetic_energy_and_motion": "Ga 69%, Se 31%; stretches Ga–Se"}, {"frequency_cm-1": 275, "symmetry": "B2", "area_percent_of_strongest": null, "kinetic_energy_and_motion": "Ga 55%, As 39%; stretches Ga–As"}], "optical_modes_by_where_symmetry_allows_them": {"Raman": "2A1", "Raman and infrared": "3B2 + 5E"}, "mean_electronic_permittivity": 9.35}, "ground_state": {"method": "r²SCAN+rVV10", "program": "dft", "energy_above_hull_meV_per_atom": 24, "magnetic_order": "none"}, "notes_on_the_results": {"notes": ["In r²SCAN+rVV10 the least direct gap is only 0.37 eV, under our limit of 0.7 eV, below which a response of third order depends strongly on the gap, and may not be converged. So the lines' areas are unsettled, and nothing that rests on them counts as a value.", "Its lines under 50 cm⁻¹ aren't counted among the strongest, in the shares or in the efficiencies. They lie close to the laser's own line, and their areas go nearly as the inverse square of an unsure frequency. As calculated, and in percent of the strongest line above 50 cm⁻¹, the area is 40 at 33 cm⁻¹.", "By the unsettled areas, the line of largest area above 50 cm⁻¹, at 142 cm⁻¹ and of symmetry A1, has an efficiency of 18356 × 10⁻⁹ per cm and steradian, and 78% of the area of all the transverse lines above 50 cm⁻¹. Together, they have 23675 × 10⁻⁹ per cm and steradian.", "In the vibration at 142 cm⁻¹, with the largest move of an atom taken as 0.1 Å, the first-order changes of length include +0.04 Å for Ga–As (2.43 Å long), +0.02 Å for Ga–Se (2.44 Å long) and −0.07 Å for Ag–Se (2.63 Å long).", "With a least direct gap of only 0.37 eV in r²SCAN+rVV10, the Raman strengths are rough, and in our test a gap of 1.2 eV gave ZnO the wrong strongest line. They grow fast as a gap narrows, so any error in the gap shows in them, and a laser of 2.33 eV that is near the real gap, or above it, gives other strengths, by resonance.", "Polar modes are given at their transverse frequencies, with only the Raman area that is scattered within about 15 cm⁻¹ of those. Their longitudinal and oblique waves scatter at other frequencies, up to 288 cm⁻¹, and are left out of the lines, the total and the shares.", "A separate calculation of its harmonic spectrum, by frozen waves, found no imaginary mode at its own wavevectors."]}, "run_times": {"this_property": ["r²SCAN+rVV10 finite-difference Γ-point phonons with their ground state (6 atoms, 256 k-points): 39 s on 16 vCPUs (AMD EPYC).", "r²SCAN DFPT permittivity and Born charges with their ground state (6 atoms, 256 k-points, further k-points of its own for the field's response): 28 s on 16 vCPUs (AMD EPYC).", "r²SCAN DFPT Raman tensors and χ⁽²⁾ with their ground state (6 atoms, 64 k-points, 512-point k-mesh for the density and further k-points of its own for the field's response): 11 min on 16 vCPUs (AMD EPYC).", "Together these used 3.3 vCPU-hours."]}}